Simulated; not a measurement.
{"series": "Adatoms at a B step (with a triangular microfacet) of Zn(0001)", "what_changes": "the adatom", "about": "These values are gathered from the members' own records, and the series may have further members that aren't given here. A pair of members is compared in the methods that have both. The methods disagree on it if two put it in opposite orders, each by more than any stated margin, and it's otherwise too close to tell if one is within that margin. Signs are counted likewise. A percentage is null where the mean size is within the margin. Agreement between methods doesn't show that they're right.", "quantities": [{"quantity": "barrier for hopping along the step's foot, in eV", "methods_and_checks": ["Plane-wave PAW in the DFT code. Sites and paths were searched on a learned potential that was corrected to each member's first method, and were converged in every semilocal one, while any hybrid's values are single points. The steps lie only four to six rows apart, and wider terraces weren't tried. That, the slab's thinness and its k-mesh can each move a small value by a large part of itself. A barrier for hopping is the highest saddle on the lowest route that was found from the adatom's lowest site to a copy of it, less that site's energy. Against 5 measured barriers along steps, r²SCAN+rVV10's median error is 35% (0.27 eV), and against 10 measured Ehrlich–Schwoebel barriers it is 0.15 eV (120% of their mean size), with 0.68 eV the worst. PBEsol's are 39% and 136%, and RPBE's 30% and 98%. Always guessing the median measured value would err by 18% and 0.05 eV (44%), so both miss our marks. It was noticed afterwards that one measured descent probably counts from a trap at the step's brink. Counted so, r²SCAN+rVV10's median error falls to 0.10 eV (85%), which still misses. Real steps have kinks, at which descent can be easier."], "members": [{"member": "Mg", "r²SCAN+rVV10": 0.172, "PBEsol": 0.166, "RPBE": 0.173}, {"member": "Al", "note": "Its own record lists a doubt, and the adatom is only metastable on the surface.", "r²SCAN+rVV10": 0.207, "PBEsol": 0.199, "RPBE": 0.191}, {"member": "Ni", "note": "Its own record lists a doubt, and the adatom is only metastable on the surface.", "r²SCAN+rVV10": 0.155, "PBEsol": 0.194, "RPBE": 0.249}, {"member": "Cu", "r²SCAN+rVV10": 0.352, "PBEsol": 0.358, "RPBE": 0.348}, {"member": "Zn", "r²SCAN+rVV10": 0.278, "PBEsol": 0.279, "RPBE": 0.199}, {"member": "Pd", "note": "Its own record lists a doubt, and the adatom is only metastable on the surface.", "r²SCAN+rVV10": 0.14, "PBEsol": 0.176}, {"member": "Ag", "r²SCAN+rVV10": 0.297, "PBEsol": 0.308, "RPBE": 0.26}, {"member": "In", "r²SCAN+rVV10": 0.062, "PBEsol": 0.069, "RPBE": 0.048}, {"member": "Sn", "r²SCAN+rVV10": 0.165, "PBEsol": 0.173, "RPBE": 0.169}, {"member": "Au", "note": "Its own record lists a doubt, and the adatom is only metastable on the surface.", "r²SCAN+rVV10": 0.369, "PBEsol": 0.372, "RPBE": 0.346}, {"member": "Bi", "note": "Its own record lists a doubt, and the adatom is only metastable on the surface.", "r²SCAN+rVV10": 0.322, "PBEsol": 0.324, "RPBE": 0.336}], "agreement": {"margin": 0.02, "all methods": {"on_each_member's_sign": {"agree": 11, "disagree": 0}, "on_each_pair's_order": {"agree": 39, "disagree": 2, "too_close_to_tell": 14}}, "PBEsol against r²SCAN+rVV10": {"on_each_member's_sign": {"agree": 11, "disagree": 0}, "on_each_pair's_order": {"agree": 45, "disagree": 0, "too_close_to_tell": 10}, "mean_difference": 0.009, "mean_absolute_difference_as_percent_of_the_mean_size": 5.0, "mean_absolute_difference_in_changes_between_members_as_percent_of_their_mean_size": 13.8}, "RPBE against r²SCAN+rVV10": {"on_each_member's_sign": {"agree": 10, "disagree": 0}, "on_each_pair's_order": {"agree": 33, "disagree": 2, "too_close_to_tell": 10}, "mean_difference": -0.006, "mean_absolute_difference_as_percent_of_the_mean_size": 12.0, "mean_absolute_difference_in_changes_between_members_as_percent_of_their_mean_size": 39.3}}}, {"quantity": "Ehrlich–Schwoebel barrier, by a hop, in eV", "methods_and_checks": ["Plane-wave PAW in the DFT code. Sites and paths were searched on a learned potential that was corrected to each member's first method, and were converged in every semilocal one, while any hybrid's values are single points. The steps lie only four to six rows apart, and wider terraces weren't tried. That, the slab's thinness and its k-mesh can each move a small value by a large part of itself. An Ehrlich–Schwoebel barrier is the descent's saddle less that of the terrace's hop. Against 5 measured barriers along steps, r²SCAN+rVV10's median error is 35% (0.27 eV), and against 10 measured Ehrlich–Schwoebel barriers it is 0.15 eV (120% of their mean size), with 0.68 eV the worst. PBEsol's are 39% and 136%, and RPBE's 30% and 98%. Always guessing the median measured value would err by 18% and 0.05 eV (44%), so both miss our marks. It was noticed afterwards that one measured descent probably counts from a trap at the step's brink. Counted so, r²SCAN+rVV10's median error falls to 0.10 eV (85%), which still misses. Real steps have kinks, at which descent can be easier."], "members": [{"member": "Mg", "r²SCAN+rVV10": -0.026}, {"member": "Cu", "PBEsol": 0.027, "RPBE": -0.012}, {"member": "Zn", "r²SCAN+rVV10": -0.021, "PBEsol": -0.047}, {"member": "Ag", "PBEsol": -0.071, "RPBE": -0.117}, {"member": "Au", "note": "Its own record lists a doubt, and the adatom is only metastable on the surface.", "r²SCAN+rVV10": -0.179, "PBEsol": -0.134, "RPBE": -0.195}, {"member": "Bi", "note": "Its own record lists a doubt, and the adatom is only metastable on the surface.", "r²SCAN+rVV10": -0.111, "PBEsol": 0.02, "RPBE": -0.049}]}, {"quantity": "Ehrlich–Schwoebel barrier, by exchange, in eV", "methods_and_checks": ["Plane-wave PAW in the DFT code. Sites and paths were searched on a learned potential that was corrected to each member's first method, and were converged in every semilocal one, while any hybrid's values are single points. The steps lie only four to six rows apart, and wider terraces weren't tried. That, the slab's thinness and its k-mesh can each move a small value by a large part of itself. An Ehrlich–Schwoebel barrier is the descent's saddle less that of the terrace's hop. Against 5 measured barriers along steps, r²SCAN+rVV10's median error is 35% (0.27 eV), and against 10 measured Ehrlich–Schwoebel barriers it is 0.15 eV (120% of their mean size), with 0.68 eV the worst. PBEsol's are 39% and 136%, and RPBE's 30% and 98%. Always guessing the median measured value would err by 18% and 0.05 eV (44%), so both miss our marks. It was noticed afterwards that one measured descent probably counts from a trap at the step's brink. Counted so, r²SCAN+rVV10's median error falls to 0.10 eV (85%), which still misses. Real steps have kinks, at which descent can be easier."], "members": [{"member": "Mg", "r²SCAN+rVV10": -0.074}, {"member": "Cu", "PBEsol": -0.011, "RPBE": -0.012}, {"member": "Zn", "r²SCAN+rVV10": 0.03, "PBEsol": -0.013}, {"member": "Ag", "PBEsol": -0.154, "RPBE": -0.117}, {"member": "Au", "note": "Its own record lists a doubt, and the adatom is only metastable on the surface.", "r²SCAN+rVV10": -0.207, "PBEsol": -0.206, "RPBE": -0.177}]}, {"quantity": "energy at the step's foot, from the terrace, in eV", "methods_and_checks": ["Plane-wave PAW in the DFT code. Sites and paths were searched on a learned potential that was corrected to each member's first method, and were converged in every semilocal one, while any hybrid's values are single points. The steps lie only four to six rows apart, and wider terraces weren't tried. That, the slab's thinness and its k-mesh can each move a small value by a large part of itself. It is negative where the step's foot binds the adatom more strongly than the terrace does. It wasn't checked against measurements."], "members": [{"member": "Mg", "r²SCAN+rVV10": -0.883}, {"member": "Al", "note": "Its own record lists a doubt, and the adatom is only metastable on the surface."}, {"member": "Cu", "PBEsol": -1.106, "RPBE": -0.909}, {"member": "Zn", "r²SCAN+rVV10": -0.79, "PBEsol": -0.745, "RPBE": -0.32}, {"member": "Pd", "note": "Its own record lists a doubt, and the adatom is only metastable on the surface."}, {"member": "Ag", "r²SCAN+rVV10": -0.922, "PBEsol": -0.913, "RPBE": -0.653}, {"member": "Au", "note": "Its own record lists a doubt, and the adatom is only metastable on the surface."}, {"member": "Bi", "note": "Its own record lists a doubt, and the adatom is only metastable on the surface.", "r²SCAN+rVV10": -0.81, "PBEsol": -0.762, "RPBE": -0.599}]}, {"quantity": "adsorption energy at the step's foot, in eV", "methods_and_checks": ["Plane-wave PAW in the DFT code. Sites and paths were searched on a learned potential that was corrected to each member's first method, and were converged in every semilocal one, while any hybrid's values are single points. The steps lie only four to six rows apart, and wider terraces weren't tried. That, the slab's thinness and its k-mesh can each move a small value by a large part of itself. An adsorption energy is from the clean slab and the free atom, and is negative where the atom binds. Against 26 measured adsorption energies of metal atoms, nearly all on metals, r²SCAN+rVV10's median error is 26% (0.53 eV; always guessing the measured median gives 15%), and it binds too strongly in 21. That misses our mark of 10%."], "members": [{"member": "Mg", "r²SCAN+rVV10": -1.75, "PBEsol": -1.643, "RPBE": -1.071}, {"member": "Al", "note": "Its own record lists a doubt, and the adatom is only metastable on the surface.", "r²SCAN+rVV10": -3.137, "PBEsol": -3.22, "RPBE": -2.49}, {"member": "Mn", "note": "Its own record lists a doubt, and the adatom is only metastable on the surface.", "r²SCAN+rVV10": -2.678, "PBEsol": -3.022, "RPBE": -2.124}, {"member": "Fe", "note": "Its own record lists a doubt, and the adatom is only metastable on the surface.", "r²SCAN+rVV10": -3.46, "PBEsol": -3.909, "RPBE": -2.898}, {"member": "Co", "note": "Its own record lists a doubt, and the adatom is only metastable on the surface.", "RPBE": -2.921}, {"member": "Ni", "note": "Its own record lists a doubt, and the adatom is only metastable on the surface.", "r²SCAN+rVV10": -4.053, "PBEsol": -4.775, "RPBE": -3.669}, {"member": "Cu", "r²SCAN+rVV10": -3.557, "PBEsol": -3.532, "RPBE": -2.618}, {"member": "Zn", "r²SCAN+rVV10": -1.311, "PBEsol": -1.226, "RPBE": -0.43}, {"member": "Pd", "note": "Its own record lists a doubt, and the adatom is only metastable on the surface.", "r²SCAN+rVV10": -4.546, "PBEsol": -4.584, "RPBE": -3.468}, {"member": "Ag", "r²SCAN+rVV10": -2.777, "PBEsol": -2.766, "RPBE": -1.8}, {"member": "In", "r²SCAN+rVV10": -2.675, "PBEsol": -2.703, "RPBE": -1.92}, {"member": "Sn", "r²SCAN+rVV10": -3.487, "PBEsol": -3.623, "RPBE": -2.68}, {"member": "Au", "note": "Its own record lists a doubt, and the adatom is only metastable on the surface.", "r²SCAN+rVV10": -3.746, "PBEsol": -3.716, "RPBE": -2.629}, {"member": "Bi", "note": "Its own record lists a doubt, and the adatom is only metastable on the surface.", "r²SCAN+rVV10": -2.76, "PBEsol": -3.072, "RPBE": -2.173}], "agreement": {"margin": 0.02, "all methods": {"on_each_member's_sign": {"agree": 13, "disagree": 0}, "on_each_pair's_order": {"agree": 67, "disagree": 8, "too_close_to_tell": 3}}, "r²SCAN+rVV10 against RPBE": {"on_each_member's_sign": {"agree": 13, "disagree": 0}, "on_each_pair's_order": {"agree": 67, "disagree": 8, "too_close_to_tell": 3}, "mean_difference": -0.767, "mean_absolute_difference_as_percent_of_the_mean_size": 33.3, "mean_absolute_difference_in_changes_between_members_as_percent_of_their_mean_size": 26.1}, "PBEsol against RPBE": {"on_each_member's_sign": {"agree": 13, "disagree": 0}, "on_each_pair's_order": {"agree": 75, "disagree": 2, "too_close_to_tell": 1}, "mean_difference": -0.909, "mean_absolute_difference_as_percent_of_the_mean_size": 39.4, "mean_absolute_difference_in_changes_between_members_as_percent_of_their_mean_size": 18.2}}}]}